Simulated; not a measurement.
{"formula": "BaCrF6", "space_group": "C2/m", "property": "refractive index and optical absorption", "method": {"name": "r²SCAN+U by independent particles, moved to HSE06's gap, without excitons, local fields, phonons or spin–orbit coupling", "program": "dft", "known_error": "We have no test on magnets, and in our tests on 54 other crystals with direct gaps over 1.2 eV, it missed the refractive index measured below the gap by 3% on average."}, "notes": ["The onsets share the error of HSE06's gap. In our tests on 44 magnetic insulators of 3d metals, HSE06 missed the measured gap, mostly an edge of absorption, by 0.7 eV on average, and was usually too wide.", "Coordinates of k are in the reciprocal axes of the conventional cell.", "The remaining notes are on the crystal's structure and ground state.", "In our tests on five chlorides and bromides, the gap in r²SCAN with a U was up to 1.5 eV too narrow. We have tested no fluoride, whose gap may be several eV too narrow.", "r²SCAN+U can choose the wrong magnetic order, or give one to a crystal that really has none.", "With a U, an order of the d orbitals can distort a crystal far more than it really does."], "caution": "Some of these results are doubtful; see the notes after them.", "values": {"refractive_index_at_long_wavelengths": 1.63, "electronic_permittivity": 2.65, "refractive_index_at_589_nm": 1.65, "refractive_index_at_589_nm_by_polarisation": {"at 21° from a": 1.6, "along b": 1.67, "at 34° from c": 1.68}, "birefringence_at_long_wavelengths": 0.076, "birefringence_at_589_nm": 0.087, "abbe_number": 30, "onset_of_direct_absorption_at_1_per_μm_eV": 3.25, "onset_above_band_gap_eV": 0.17, "onset_of_direct_absorption_at_10_per_μm_eV": 4.93, "direct_absorption_at_589_nm_per_μm": 0, "efficiency_of_an_ideal_solar_cell_0.5_μm_thick_by_direct_absorption_percent": 1.6}, "structure": {"cell": {"a": 6.433, "b": 7.429, "c": 4.774, "beta": 102.79}, "sites": [["Ba", "2a", 0, 0, 0], ["Cr", "2d", 0, 0.5, 0.5], ["F", "4i", 0.2289, 0, 0.577], ["F", "8j", 0.0949, 0.3299, 0.7697]], "relaxed_in": "r²SCAN+U (U = 1 eV on Cr)", "starting_structure": "a measured one from the Crystallography Open Database"}, "ground_state": {"method": "r²SCAN+U", "program": "dft", "energy_above_hull_meV_per_atom": 0, "magnetic_order": "ferromagnetic", "kind_of_order_is_decided_in_this_method": false}, "notes_on_the_results": {"notes": ["Every transition is moved up by 2.01 eV, which makes the least direct gap 3.08 eV, as in HSE06. That is also its band gap.", "The transition across r²SCAN+U's least direct gap, at the zone-boundary point k = (0, 1, 0), is forbidden or nearly so: its Kane energy 2|p|²/m is under 0.01 eV. No transition at that point up to 3.0 eV higher has a mean Kane energy of 1 eV.", "Some polarisation reaches 1 per μm at 3.19 eV, and at 3.29 eV all of them do, a spread of 0.10 eV.", "Up to 10 eV, the mean ε₂, smoothed, has 6 peaks, of which the lowest in energy and the most prominent are 0.40 at 3.4 eV, 1.3 at 5.7 eV, 2.6 at 8.5 eV and 2.9 at 9.6 eV.", "Sunlight (AM1.5G) offers 1.4 mA/cm² above the band gap of 3.08 eV, of which a film 500 nm thick on a mirror, with no reflection at its front, absorbs 0.6. With only the radiative loss of a perfect absorber with that gap, a film's efficiency would be 1.6%. That is as uncertain as the absorption near the edge.", "The shift exceeds the gap that it corrects, so the strength of the absorption near the edge is uncertain. Where that absorption is strong, the index is uncertain too, even at long wavelengths. In a magnet one shift for all transitions is crude, and those within an ion's own shell, which colour many such crystals, are missing.", "The remaining notes are on the crystal's structure and ground state.", "The crystal's relaxation began in space group R-3m with 8 atoms in the primitive cell, and didn't keep that symmetry.", "Learned potentials relaxed some other structures of this formula and put them higher, and DFT didn't calculate them, so one may still be lower.", "The magnetic order is undecided, since the lowest states are too close to rank with confidence.", "The gap depends on the order: in r²SCAN+U and on the same k-points, another state, with opposed spins and no net moment, has a gap that is 0.10 eV wider."]}, "run_times": {"this_property": ["HSE06 single point with band energies (8 atoms, 75 k-points, bands at 3 k-points, spin-polarised): 2.1 min on 16 vCPUs (AMD EPYC).", "r²SCAN+U single point with independent-particle optics, 2 runs (8 atoms, 384 k-points, spin-polarised): 27 s (1 k-point for the optics, 21 empty bands) and 2.0 min (35 empty bands) on 16 vCPUs.", "Together these used 72 vCPU-minutes."]}}